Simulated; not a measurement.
{"formula": "AgPd(IO3)3", "space_group": "P-1", "property": "relaxed structure and ground state", "method": {"name": "optB88-vdW", "program": "VASP 6.6.1", "in_general": "The crystal is relaxed with density functional theory in VASP, a plane-wave PAW code, using optB88-vdW, a nonlocal van der Waals functional, with spin. DFT starts from a learned potential's guess (PET-MAD or PET-OMat) where that lies near the starting structure, and from the starting structure too where the guess goes far. A few collinear magnetic orders are tried wherever a moment survives, and the relaxation keeps the starting symmetry unless such an order lowers it. All this is at 0 K, for perfectly ordered crystals, without zero-point energy, spin–orbit coupling or a Hubbard U. VASP gives the energies, forces and stresses, and our own optimiser moves the atoms and the cell, with the stress corrected for the finite cutoff."}, "structure": {"cell": {"a": 7.237, "b": 8.063, "c": 8.595, "alpha": 63.45, "beta": 76.29, "gamma": 82.57}, "sites": [["Ag", "2i", 0.3064, 0.1639, 0.1645], ["Pd", "1a", 0, 0, 0], ["Pd", "1b", 0, 0, 0.5], ["I", "2i", 0.2518, 0.6415, 0.7693], ["I", "2i", 0.2804, 0.2114, 0.599], ["I", "2i", 0.3064, 0.7082, 0.2144], ["O", "2i", 0.0804, 0.2304, 0.7782], ["O", "2i", 0.1009, 0.8677, 0.7277], ["O", "2i", 0.1191, 0.238, 0.4449], ["O", "2i", 0.2106, 0.5616, 0.0081], ["O", "2i", 0.2806, 0.9314, 0.0104], ["O", "2i", 0.3193, 0.457, 0.5083], ["O", "2i", 0.3416, 0.8307, 0.3421], ["O", "2i", 0.4401, 0.3362, 0.866], ["O", "2i", 0.4818, 0.7601, 0.6872]], "relaxed_in": "optB88-vdW", "starting_structure": "a measured one from the Crystallography Open Database", "before_relaxation": {"space_group": "P-1", "cell": {"a": 7.315, "b": 7.991, "c": 8.575, "alpha": 63.75, "beta": 76.59, "gamma": 82.27}, "sites": [["Ag", "2i", 0.3167, 0.1786, 0.1575], ["Pd", "1a", 0, 0, 0], ["Pd", "1b", 0, 0, 0.5], ["I", "2i", 0.2465, 0.644, 0.768], ["I", "2i", 0.2798, 0.2091, 0.603], ["I", "2i", 0.3058, 0.7156, 0.2144], ["O", "2i", 0.0791, 0.2238, 0.7721], ["O", "2i", 0.0894, 0.8586, 0.731], ["O", "2i", 0.1405, 0.2263, 0.4422], ["O", "2i", 0.2136, 0.5601, 0.0035], ["O", "2i", 0.2738, 0.9311, 0.0134], ["O", "2i", 0.3214, 0.4513, 0.5092], ["O", "2i", 0.325, 0.8335, 0.3455], ["O", "2i", 0.4461, 0.3266, 0.8576], ["O", "2i", 0.4625, 0.7641, 0.6871]]}}, "values": {"volume_Å3_per_atom": 15.56, "density_g_per_cm3": 5.63, "formation_energy_eV_per_atom": -0.404, "band_gap_eV": 1.5, "least_direct_gap_eV": 1.55, "magnetic_order": "none"}, "measured": ["Measured at 173 K: a = 7.315 Å, b = 7.991 Å, c = 8.575 Å, α = 63.75°, β = 76.59° and γ = 82.27° (Sun et al., Inorganic Chemistry, 2010; COD 4316839). The relaxed volume is 0.3% smaller. In the measured cell, the relaxed fractional coordinates put every atom within 0.18 Å of its measured place."], "notes_on_the_results": {"notes": ["Relaxed AgPd(IO₃)₃: space group P-1, 28 atoms in the primitive cell, 15.56 Å³ per atom, 5.63 g/cm³", "Neighbours: Ag has 7 O at 2.33 to 2.93 Å and 1 Pd at 3.05 Å [1 more O at 3.18 Å]. Pd1 has 6 O (2 at 2.00, 2 at 2.05 and 2 at 2.89 Å) [PdO₄ square]. Pd2 has 4 O (2 at 2.02 and 2 at 2.03 Å) and 2 Ag at 3.05 Å [PdO₄ square]. I1 and I2 have 3 O at 1.81 to 1.93 Å [IO₃ trigonal pyramid]. I3 has 4 O (2 at 1.85, 1 at 1.90 and 1 at 2.45 Å) [IO₃ trigonal pyramid]. O1 has 1 I at 1.89 Å and 1 Pd at 2.00 Å (I–O–Pd 119°). O2 has 1 I at 1.93 Å, 2 Pd at 2.03 and 2.89 Å and 1 Ag at 2.88 Å. O3 and O5 have 1 I at 1.89 to 1.90 Å, 1 Pd at 2.02 to 2.05 Å (I–O–Pd 111 to 114°) and 1 Ag at 2.74 to 2.78 Å. O4 has 1 I at 1.81 Å and 1 Ag at 2.93 Å (I–O–Ag 107°). O6 has 2 I at 1.81 and 2.45 Å (131° apart). O7, O8 and O9 have 1 I at 1.85 Å and 1 Ag at 2.33 to 2.49 Å (I–O–Ag 109 to 133°).", "The strongest bonds, judged by their lengths, form a three-dimensional network, which would be layers without the I–O bonds of 2.45 Å or more.", "Formation energy: −0.404 eV per atom, from fcc Ag (space group Fm-3m), fcc Pd (space group Fm-3m, ferromagnetic in optB88-vdW, unlike the real metal), solid I₂ (space group Cmce) and O₂ molecules.", "Magnetism: no moments survive from a start with parallel spins.", "Band gap (optB88-vdW): 1.50 eV, indirect, from the zone-boundary point k = (0, 0.5, 0) to the zone-boundary point k = (0.5, 0, 0.5). The least direct gap is 1.55 eV, at the zone-boundary point k = (0.5, 0, 0.5). Here k is in the reciprocal axes of the conventional cell."]}, "run_times": {"this_calculation": ["The learned potential PET-MAD, first guess at the structure, which DFT may not use (28 atoms): 18 s on 4 vCPUs (Intel Xeon).", "VASP, optB88-vdW single point, 2 runs (28 atoms): 3.2 min (12 k-points, spin-polarised, light settings) and 7.1 min (60 k-points) on 32 vCPUs (AMD EPYC).", "The learned potential PET-OMat, finite-difference Hessian to precondition DFT's relaxation (28 atoms): 12 s on 4 vCPUs (Intel Xeon).", "VASP, optB88-vdW relaxation (28 atoms, 12 k-points, 5 steps): 5.8 min on 32 vCPUs (Intel Xeon).", "VASP, optB88-vdW single point with band energies (28 atoms, 36 k-points, bands at 185 k-points): 15 min on 32 vCPUs (AMD EPYC).", "Together these used 16 vCPU-hours."]}}